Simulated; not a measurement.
{"formula": "BaIn6", "space_group": "P4/nbm", "property": "electric field gradients and quadrupole couplings", "method": {"name": "r²SCAN", "program": "dft", "known_error": "In our tests on 74 crystals, 83 quadrupole couplings of various elements lay typically 10% from the measured ones, and within 25% four times in five, though small ones can be far off."}, "notes": ["The gradients are for atoms at rest. Vzz is the tensor's principal value of largest size. A coupling is the size of eQVzz/h, for the isotope's tabulated quadrupole moment Q (Stone, IAEA, INDC(NDS)-0833, 2021). A site's number counts its element's sites in the structure's order.", "Spin–orbit coupling is left out, which can move the gradients at and beside In. In our tests it moved some heavy elements' by next to nothing, and Bi's in Bi₂Se₃ by over half."], "caution": "Some of these results are doubtful; see the notes after them.", "values": {"sites": {"Ba": {"Vzz_1e21_V_per_m2": -1.15, "asymmetry": 0.0, "isotope": "137Ba", "quadrupole_coupling_size_MHz": 6.56, "highest_NQR_line_MHz": 3.28}, "In1": {"Vzz_1e21_V_per_m2": 0.85, "asymmetry": 0.0, "Vzz_axis": "along c (towards a neighbouring In)", "isotope": "115In", "quadrupole_coupling_size_MHz": 15.9, "highest_NQR_line_MHz": 2.65}, "In2": {"Vzz_1e21_V_per_m2": -14.9, "asymmetry": 0.77, "Vzz_axis": "towards a neighbouring In", "isotope": "115In", "quadrupole_coupling_size_MHz": 278, "highest_NQR_line_MHz": 44.1}}}, "structure": {"origin_choice": 2, "cell": {"a": 6.86, "c": 8.886}, "sites": [["Ba", "2c", 0.75, 0.25, 0], ["In", "4g", 0.25, 0.25, 0.1642], ["In", "8m", 0.0528, 0.9472, 0.3501]], "relaxed_in": "r²SCAN", "starting_structure": "a calculated one from the Alexandria database"}, "ground_state": {"method": "r²SCAN", "program": "dft", "energy_above_hull_meV_per_atom": 36, "magnetic_order": "none"}, "notes_on_the_results": {"notes": ["At In1, a coarser mesh of k-points changes the gradient by 5%.", "By Löwdin's projections, In1's p orbital along the axis of Vzz holds 0.71 electrons, and the two across it 0.73 each on average; In2's p orbital along the axis of Vzz holds 0.74 electrons, and the two across it 0.54 each on average. These counts move charge from anions to cations, so they compare only between sites with like neighbours, and to about 0.03 electron. In our tests an imbalance of under 0.2 electron followed the gradient poorly.", "At Ba, a coarser mesh of k-points may change the gradient by up to a quarter, or by 0.04 × 10²¹ V/m² where it is small."]}, "run_times": {"this_property": ["r²SCAN single point with electric field gradients (14 atoms, 490 k-points): 19 s on 16 vCPUs (AMD EPYC).", "r²SCAN single point with electric field gradients (14 atoms, 200 k-points): 25 s on 4 vCPUs (AMD EPYC).", "r²SCAN single point (14 atoms, 200 k-points): 40 s on 4 vCPUs (AMD EPYC).", "Together these used 9.4 vCPU-minutes."]}}